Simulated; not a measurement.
{"title": "The residual resistivity of WC (WC type) with Cl on sites of C, 2.9 for each 100 of all its sites, which is 6% of its C sites", "composition, at.%": {"W": 50.0, "C": 47.1, "Cl": 2.9}, "the perfect crystal": "WC (WC type), P-6m2 (187)", "series": ["The residual resistivity of WC (WC type) with Cl on sites of C", "The residual resistivity of WC (WC type) with defects, about 3 for each 100 of all the crystal's sites", "The residual resistivity of carbides with Cl on sites of C, about 3 for each 100 of all the crystal's sites"], "method": "The Kubo–Greenwood formula, summed by our own script on the levels and velocities of plane-wave PAW DFT in VASP 6.6.1, in r²SCAN, PBEsol and LDA, all on structures that PBEsol relaxed at 520 eV on 2×2×2 k-points. Each method has one self-consistent run on each cell, on 8 other inequivalent k-points, at 400 eV, with a Gaussian smearing of 0.1 eV and the PBE PAW datasets C, Cl and W. The runs have no spin, and no moments were tried. A periodic cell conducts perfectly by itself, so each one's conductivity, as a mean over directions, was summed with an added scattering rate η of 0.1 to 0.5 eV (a Lorentzian's half width), and fitted to 1/(ρ + aη) + cη. The result is the cells' mean ρ, and the extrapolation is our own. The atoms are at rest, so it leaves out phonons, as well as grain boundaries, surfaces, spin–orbit coupling and localisation beyond the cell.", "structures found by": "Three supercells of different shapes each had 102 W and 102 C sites. In each, 6 random C atoms were replaced by Cl. Each cell was shaken and relaxed on the learned potential PET-MAD, and PBEsol then relaxed its atoms and its cell. The disorder is frozen in, and wasn't annealed. We didn't calculate whether the crystal would hold so much, or would hold it in this form, so a real film may instead have other defects, clusters or a second phase.", "our tests": "We compared about 680 of our results with about 3 defects for each 100 sites, in PBEsol, with the dilute limit by another method and program, which they needn't match exactly. In hosts with ample carriers, about 530 defects with no spin gave a median of 0.99 times that limit, with four fifths between 0.78 and 1.22 times, and all between 0.3 and 2.5. Another 70 weak scatterers, whose limit is under 5 µΩ·cm, gave 0.8 to 2.3 times, and 34 that were run with spin 0.2 to 1.9. In semimetals and other hosts with few carriers, 46 gave 0.1 to 3.3 times. That leaves out the cases that we call unresolved and ten whose guests lay in another place, and no larger amount was compared. The functionals share these errors, so their spread is no bound on them.", "lab check": "This method narrowly passed its lab check on crystals. r²SCAN (or PBEsol, for three with moments) was off by a factor of 1.32 on average, where our limit for passing is 1.35, against the measured residual resistivities of 21 crystals with 2 to 26% of vacancies or solutes. It gave 0.6 to 1.3 times the measured value, but 3.5 times for one nitride whose perfect crystal is unstable. It put in the right order all ten pairs that differ only in amount, and whose measured values differ by over 20%. None had interstitials or exchanged atoms, and none was of NiAl, TiN, Ru, Mo, Rh or Ir.", "doubts": ["Some of these results are doubtful; see the notes after them."], "results": {"r²SCAN": {"the residual resistivity, in µΩ·cm": 64.6, "the same from each cell alone, µΩ·cm": [78.6, 29.7, 85.6], "the same from η of 0.2 to 0.6 eV, µΩ·cm": 75.6, "the same for the perfect crystal, which should give zero, µΩ·cm": 1.4, "states at the Fermi level, per eV and atom": 0.13, "the perfect crystal's states there": 0.12}, "PBEsol": {"the residual resistivity, in µΩ·cm": 60.3, "the same from each cell alone, µΩ·cm": [66.7, 31.8, 82.3], "the same from η of 0.2 to 0.6 eV, µΩ·cm": 73.2, "the same for the perfect crystal, which should give zero, µΩ·cm": 1.1, "states at the Fermi level, per eV and atom": 0.14, "the perfect crystal's states there": 0.15}, "LDA": {"the residual resistivity, in µΩ·cm": 59.6, "the same from each cell alone, µΩ·cm": [66.0, 31.7, 81.0], "the same from η of 0.2 to 0.6 eV, µΩ·cm": 72.5, "the same for the perfect crystal, which should give zero, µΩ·cm": 0.9, "states at the Fermi level, per eV and atom": 0.14, "the perfect crystal's states there": 0.16}}, "the methods' range, as % of their mean": 8, "the resistivity over the number of defects for each 100 of all the sites, µΩ·cm": {"r²SCAN": 22, "PBEsol": 21, "LDA": 20}, "the relaxed cells, in PBEsol": {"density, g/cm³": 15.6, "the perfect crystal's density, g/cm³": 15.8, "swelling over the perfect crystal with as many sites, % by volume (unsure by 0.5 points or more)": 2.1, "the largest principal strain of any cell against the perfect crystal, at equal volumes, % (unsure by up to 2 points)": 0.1, "rms move of the atoms from their sites, Å": 0.05, "shortest and typical distance from an atom of the first element to the nearest of the second, Å": {"Cl–Cl": [4.14, 5.25], "Cl–C": [2.79, 2.83], "Cl–W": [2.27, 2.3], "C–C": [2.8, 2.84], "C–W": [2.13, 2.16], "W–W": [2.74, 2.8]}}, "the first cell": {"vectors, Å": [[8.752, 0.0, -8.539], [5.834, 10.107, 5.692], [7.295, -7.582, 8.54]], "atoms, Å": [["C", 16.06, -5.91, 1.43], ["C", 14.59, -3.4, -1.45], ["C", 4.37, -0.84, 4.27], ["C", 10.23, -5.91, 7.11], ["C", 2.92, 1.67, 1.42], ["C", 11.67, 1.7, -4.27], ["C", 8.73, -3.36, 4.28], ["C", 8.75, -3.36, 7.12], ["C", 7.27, -0.82, 1.44], ["C", 7.3, -0.83, 4.26], ["C", 7.3, -0.81, 7.1], ["C", 13.13, -5.93, 4.27], ["C", 5.83, 1.67, -1.42], ["C", 5.82, 1.68, 1.44], ["C", 5.84, 1.71, 4.26], ["C", 14.6, 1.69, -1.43], ["C", 4.37, 4.22, 1.43], ["C", 4.4, 4.2, 4.28], ["C", 18.99, -0.85, 4.28], ["C", 11.65, -3.36, 4.27], ["C", 11.67, -3.35, 7.1], ["C", 10.19, -0.81, -1.43], ["C", 10.18, -0.81, 1.45], ["C", 10.2, -0.81, 4.28], ["C", 10.22, -0.81, 7.1], ["C", 10.23, -0.85, 9.95], ["C", 8.74, 1.65, -4.27], ["C", 8.73, 1.67, -1.42], ["C", 8.75, 1.68, 1.44], ["C", 8.75, 1.7, 4.27], ["C", 8.76, 1.69, 7.11], ["C", 17.5, 1.68, 1.41], ["C", 7.3, 4.22, 1.42], ["C", 7.3, 4.21, 4.27], ["C", 7.3, 4.2, 7.11], ["C", 13.14, -0.84, 9.96], ["C", 5.84, 6.72, 4.27], ["C", 14.6, 6.71, -1.41], ["C", 14.6, -3.37, 1.43], ["C", 14.59, -3.37, 4.3], ["C", 13.14, -0.83, 1.42], ["C", 13.13, -0.8, 4.27], ["C", 13.12, -0.83, 7.12], ["C", 11.64, 1.69, -1.42], ["C", 11.65, 1.71, 1.44], ["C", 11.67, 1.69, 4.27], ["C", 11.67, 1.69, 7.12], ["C", 11.68, 1.69, 9.96], ["C", 10.24, 4.21, -4.28], ["C", 10.22, 4.22, -1.42], ["C", 10.23, 4.22, 1.44], ["C", 10.22, 4.22, 4.27], ["C", 10.22, 4.21, 7.11], ["C", 10.2, 4.22, 9.94], ["C", 16.07, -0.84, 7.12], ["C", 8.76, 6.75, 1.44], ["C", 8.75, 6.74, 4.27], ["C", 8.74, 6.74, 7.11], ["C", 11.67, -3.39, -4.3], ["C", 7.31, 9.27, 4.27], ["C", 1.48, -0.85, 1.43], ["C", 16.06, -0.83, 1.43], ["C", 16.06, -0.8, 4.28], ["C", 14.59, 1.7, 1.43], ["C", 14.58, 1.68, 4.28], ["C", 14.59, 1.67, 7.12], ["C", 14.61, 1.67, 9.95], ["C", 13.14, 4.2, -1.42], ["C", 13.12, 4.18, 1.41], ["C", 13.14, 4.19, 4.27], ["C", 13.12, 4.2, 7.12], ["C", 13.14, 4.22, 9.94], ["C", 7.3, -5.92, 7.1], ["C", 11.67, 6.72, -1.41], ["C", 11.65, 6.73, 1.42], ["C", 11.65, 6.75, 4.27], ["C", 5.81, -3.37, 1.43], ["C", 5.84, -3.39, 4.25], ["C", 10.21, 9.25, 1.43], ["C", 4.37, -0.85, -1.42], ["C", 4.37, -0.85, 1.43], ["C", 17.5, 1.68, 4.27], ["C", 17.49, 1.67, 7.13], ["C", 16.06, 4.19, 1.4], ["C", 16.03, 4.17, 4.26], ["C", 16.05, 4.17, 7.13], ["C", 10.2, -5.92, 4.29], ["C", 14.59, 6.73, 1.43], ["C", 8.73, -3.35, 1.41], ["C", 13.13, 9.25, -1.43], ["C", 7.28, -0.84, -4.28], ["C", 7.26, -0.85, -1.42], ["C", 18.95, 4.19, 4.26], ["C", 13.12, -5.91, 1.44], ["C", 11.68, -3.37, -1.42], ["C", 10.2, -0.84, -4.3], ["Cl", 17.51, -3.37, 1.42], ["Cl", 11.65, -3.4, 1.48], ["Cl", 7.3, 4.21, -1.42], ["Cl", 13.12, -0.81, -1.45], ["Cl", 20.42, 1.68, 4.27], ["Cl", 8.73, -3.39, -1.45], ["W", 0.07, 0.02, 0.06], ["W", 5.84, -5.08, 5.67], ["W", 4.37, -2.53, 2.83], ["W", 8.76, 10.1, 2.85], ["W", 2.93, -0.01, 0.0], ["W", 2.92, -0.01, 2.83], ["W", 8.76, -5.05, 2.85], ["W", 8.76, -5.05, 5.68], ["W", 8.76, -5.13, 8.47], ["W", 7.21, -2.48, 0.06], ["W", 7.28, -2.52, 2.85], ["W", 7.29, -2.52, 5.68], ["W", 11.67, 10.09, 0.01], ["W", 5.82, -0.01, -2.84], ["W", 5.81, 0.0, 0.0], ["W", 5.82, 0.0, 2.84], ["W", 5.91, 0.05, 5.62], ["W", 4.37, 2.53, 0.0], ["W", 4.37, 2.53, 2.85], ["W", 2.99, 5.08, 2.91], ["W", 11.65, -5.14, -0.06], ["W", 11.67, -5.15, 2.92], ["W", 11.67, -5.05, 5.7], ["W", 10.28, -2.49, -2.92], ["W", 10.21, -2.41, 0.0], ["W", 10.12, -2.47, 2.92], ["W", 10.2, -2.52, 5.69], ["W", 10.27, -2.48, 8.48], ["W", 8.74, -0.02, -5.7], ["W", 8.73, -0.02, -2.85], ["W", 8.73, 0.0, 0.01], ["W", 8.74, 0.02, 2.86], ["W", 8.76, 0.02, 5.69], ["W", 8.77, 0.0, 8.53], ["W", 7.29, 2.44, -2.89], ["W", 7.29, 2.45, 0.07], ["W", 7.29, 2.53, 2.86], ["W", 7.3, 2.54, 5.69], ["W", 13.07, -2.49, 8.6], ["W", 5.86, 5.04, 2.86], ["W", 5.85, 5.04, 5.7], ["W", 14.59, -5.07, 0.0], ["W", 14.59, -5.06, 2.85], ["W", 13.13, -2.61, -2.92], ["W", 13.21, -2.58, 0.0], ["W", 13.19, -2.48, 2.91], ["W", 13.05, -2.48, 5.65], ["W", 11.59, 0.05, -2.92], ["W", 11.59, 0.06, 0.06], ["W", 11.67, 0.01, 2.86], ["W", 11.67, 0.02, 5.7], ["W", 11.68, 0.02, 8.53], ["W", 11.69, -0.08, 11.33], ["W", 10.21, 2.45, -5.64], ["W", 10.2, 2.53, -2.83], ["W", 10.19, 2.54, 0.01], ["W", 10.21, 2.54, 2.86], ["W", 10.21, 2.53, 5.69], ["W", 10.21, 2.53, 8.52], ["W", 16.13, -2.48, 5.65], ["W", 8.83, 5.1, 0.07], ["W", 8.76, 5.06, 2.86], ["W", 8.76, 5.05, 5.69], ["W", 8.75, 5.05, 8.52], ["W", 7.29, 7.58, 2.85], ["W", 7.29, 7.58, 5.69], ["W", 15.99, -2.48, -0.07], ["W", 15.99, -2.48, 2.91], ["W", 14.66, 0.06, 0.06], ["W", 14.59, 0.02, 2.86], ["W", 14.59, 0.0, 5.7], ["W", 14.59, -0.01, 8.54], ["W", 13.13, 2.52, -2.84], ["W", 13.12, 2.52, 0.0], ["W", 13.12, 2.52, 2.85], ["W", 13.12, 2.52, 5.7], ["W", 13.13, 2.52, 8.53], ["W", 13.21, 2.56, 11.32], ["W", 11.69, 5.04, -2.83], ["W", 11.68, 5.04, 0.01], ["W", 11.68, 5.05, 2.85], ["W", 11.67, 5.05, 5.69], ["W", 11.67, 5.05, 8.53], ["W", 10.22, 7.58, 0.01], ["W", 10.2, 7.58, 2.85], ["W", 10.19, 7.58, 5.69], ["W", 17.52, 0.0, 2.85], ["W", 17.53, 0.0, 5.7], ["W", 16.05, 2.53, -0.01], ["W", 16.04, 2.51, 2.84], ["W", 16.04, 2.5, 5.69], ["W", 16.04, 2.5, 8.55], ["W", 14.59, 5.04, -0.01], ["W", 14.58, 4.95, 2.77], ["W", 14.59, 4.96, 5.75], ["W", 13.14, 7.49, -2.78], ["W", 13.13, 7.57, 0.0], ["W", 13.04, 7.62, 2.78], ["W", 18.89, 2.56, 2.77], ["W", 18.9, 2.55, 5.75], ["W", 17.49, 5.05, 2.83], ["W", 16.04, 7.57, -0.02]]}, "notes_on_the_results": {"doubts": ["In r²SCAN, PBEsol and LDA the cells differ so much that the value is over 15% unsure.", "In PBEsol and LDA a higher range of η moves the value by over 20%.", "In r²SCAN, PBEsol and LDA the cells have so few levels near the Fermi level that the extrapolation is doubtful."]}, "run_times": ["relaxations with the learned potential PET-MAD, and not DFT, 4 runs (204 atoms): 16 to 30 s each on 4 vCPUs (Intel Xeon).", "PBEsol relaxation, in VASP, 4 runs (204 atoms): 679 to 1,921 s each on 32 vCPUs (AMD EPYC).", "r²SCAN single point with optical matrix elements, in VASP, 6 runs (204 atoms): 998 to 1,550 s each on 32 vCPUs (AMD EPYC).", "PBEsol single point with optical matrix elements, in VASP, 6 runs (204 atoms): 882 to 2,172 s each on 32 vCPUs (AMD EPYC, Intel Xeon).", "LDA single point with optical matrix elements, in VASP, 6 runs (204 atoms): 658 to 975 s each on 32 vCPUs (AMD EPYC, Intel Xeon)."]}